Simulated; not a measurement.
{"formula": "GdCu5", "space_group": "P6/mmm", "property": "relaxed structure and formation energy", "method": {"name": "r²SCAN", "program": "dft", "known_error": "On alloys and other crystals with few anions or none in our tests, it missed measured formation enthalpies by 0.05 eV per atom and volumes by 1.5% on average. Its competing phases and elements may have used one too. Put on one zero, their energies agreed within 0.13 meV per atom in nine of ten, but about one magnetic run in fifty ended in another state."}, "notes": ["A learned potential took the relaxation's first steps, and DFT finished it. No distortion of lower symmetry was looked for, except any that an order of spins or orbitals brings, so the crystal may be unstable against one.", "The hull is built from a list of measured and predicted phases of these elements, in the same method. Most of those were relaxed by a learned potential and then loosely by DFT, which in a few left the potential's cell as it was.", "In our tests the cohesive energies of 22 transition metals missed by 0.4 eV per atom on average, and a compound carries its elements' errors in proportion.", "The states at the Fermi level are averaged over about 0.1 eV.", "A label such as Cu1 counts that element's sites, in the structure's order.", "The formation energy is relative to ferromagnetic hcp Gd and fcc Cu.", "r²SCAN can choose the wrong magnetic order in a metal."], "caution": "Some of these results are doubtful; see the notes after them.", "values": {"formation_energy_eV_per_atom": -0.167, "energy_above_hull_meV_per_atom": 0, "cohesive_energy_eV_per_atom": 4.08, "band_gap_eV": 0.0, "states_at_fermi_level_per_eV_per_atom": 0.57, "unenhanced_sommerfeld_coefficient_mJ_per_K2_per_mol_of_atoms": 1.34, "density_g_per_cm3": 8.95, "volume_Å3_per_atom": 14.68, "magnetic_order": "ferromagnetic", "kind_of_order_is_decided_in_this_method": true, "net_moment_μB_per_formula_unit": 7.46, "dimensions_of_bonding": 3, "is_polar": false, "nearest_neighbours_Å": {"Cu–Cu": 2.48, "Gd–Cu": 2.9}, "neighbours": {"Gd": "18 Cu (6 at 2.90 and 12 at 3.22 Å)", "Cu1": "9 Cu (6 at 2.48 and 3 at 2.90 Å) and 3 Gd at 2.90 Å", "Cu2": "8 Cu (4 at 2.48 and 4 at 2.51 Å) and 4 Gd at 3.22 Å [icosahedron]"}, "lowest_mixture_of_other_formulas": [{"formula": "GdCu6", "space_group": "Pnma", "share_of_atoms": 0.583, "formation_energy_eV_per_atom": -0.127, "structure_is_from": "the Materials Project"}, {"formula": "GdCu4", "space_group": "C2/m", "share_of_atoms": 0.417, "formation_energy_eV_per_atom": -0.173, "structure_is_by_analogy": true}], "energy_above_that_mixture_meV_per_atom": -20}, "measured": ["Measured at an unlisted temperature: a = 5.036 Å and c = 4.102 Å (Carnasciali et al., Journal of the Less-Common Metals 92, 143, 1983; COD 1524183). The relaxed volume is 2.2% smaller.", "The measured magnetic order is antiferromagnetic, in a helical pattern (quoted by Bajorek and Chełkowska, Molecular Physics Reports, 2004).", "A real order can be non-collinear, or repeat over a longer distance than any of the few arrangements that are calculated.", "Measured: volume 15.02 Å³/atom (diffraction).", "Measured: volume 14.93 Å³/atom (diffraction)."], "structure": {"cell": {"a": 5.024, "c": 4.031}, "sites": [["Gd", "1a", 0, 0, 0], ["Cu", "2c", "1/3", "2/3", 0], ["Cu", "3g", 0.5, 0, 0.5]], "relaxed_in": "r²SCAN", "before_relaxation": {"source": "a measured one from the Crystallography Open Database", "space_group": "P6/mmm", "cell": {"a": 5.036, "c": 4.102}, "sites": [["Gd", "1a", 0, 0, 0], ["Cu", "2c", "1/3", "2/3", 0], ["Cu", "3g", 0.5, 0, 0.5]]}}, "notes_on_the_results": {"notes": ["Learned potentials relaxed some other structures of this formula and put them higher, and DFT didn't calculate them, so one may still be lower. The nearest is in space group F-43m, and is estimated to lie about 35 meV per atom higher.", "The relaxed crystal is itself among the listed phases, one from the Materials Project, and the Materials Project or the COD lists a sample in its space group."]}, "run_times": {"relaxation_and_ground_state": ["r²SCAN single point, 5 runs (spin-polarised): from 6 s (6 atoms, 150 k-points) to 23 s (6 atoms, 1,200 k-points) on 4 vCPUs (AMD EPYC), summing to 79 s.", "r²SCAN single point, 4 runs (spin-polarised): from 13 s (12 atoms, 320 k-points, light settings) to 30 s (24 atoms, 160 k-points, light settings) on 16 vCPUs (AMD EPYC), summing to 82 s.", "r²SCAN relaxation, 2 runs (6 atoms, spin-polarised, 5 steps): 10 s (576 k-points) and 13 s (1,200 k-points) on 16 vCPUs (AMD EPYC).", "r²SCAN single point with band energies (6 atoms, 1,200 k-points, bands at 209 k-points, spin-polarised): 16 s on 16 vCPUs (AMD EPYC).", "Together these used 38 vCPU-minutes."]}}